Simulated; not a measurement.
{"material": "amorphous SiO₂/largely crystalline HfO₂ with an oxide layer of 50% Al and 50% Ge", "family": "dipole layers between amorphous silica and largely crystalline hafnia", "design": {"dopant": "Ge", "codopant": "Al", "share": 50}, "added_cations_1e14_per_cm2": {"Al": 3.63, "Ge": 3.63}, "method": "Learned potentials made this structure. NEP89 quenched the two films, and PET-MAD relaxed them, and then, with every mass set to 25 u, melted the middle of the stack at 5000 K, held it at 3200 K for 4.5 ps, cooled it to 1400 K in 9 ps and then to 100 K, and relaxed it. r²SCAN at 500 eV (PAW, Γ point, dipole correction) then relaxed it for up to 12 steps, towards 0.12 eV/Å. Atoms tagged 0 stayed where the potentials put them, and those tagged 2 moved as one body. The undoped stacks' and crystalline oxides' values were calculated beforehand in the DFT code, with the same PAW files. A threshold shift is the vacuum step of a blank, which is the same stack with a layer of HfO₂, less this stack's.", "check_against_measurements": "This method missed its check: for six elements, differences between mean shifts were 0.32 V off, where 0.25 was allowed and predicting no change gives 0.44. That supports a large change's direction, and not its size. The other quantities are unchecked. Measured with Al alone, in other stacks: +40 mV for each 10¹⁴/cm² (Suarez-Segovia et al., IEEE Electron Device Letters), and +0.12 V for 0.56 nm of its oxide (Zheng et al., IEEE Transactions on Electron Devices, 2022). No measured shift was compared for Ge.", "limits": "There is no silicon channel, gate metal or fixed charge, and the layer was put at the interface by hand. The potentials have no explicit long-range electrostatics. PET-MAD's energies favour large dipoles more than r²SCAN's do, so it probably exaggerates differences between layers. The slab's free faces can set its gap. The melt's height is fixed by an assumed volume for each oxide, which the added thickness mostly repeats.", "note": "This is one small glass. Its step scatters from glass to glass by 0.6 to 1.2 V, depending on the layer, so only the mean of many is a prediction. A state's shares are as the DFT code divides it among the atoms, and another division would give other shares.", "zero_of_the_shifts": "The blank only adds HfO₂ to HfO₂, which should shift nothing, yet its vacuum step lies 0.26 ± 0.05 V from that of the stack with no layer, for an unknown cause. So the zero of these shifts is unsure by about that much, and those from the blank were mostly more negative than the measured ones.", "threshold_shift_of_all_cells_V": {"mean": 0.237, "standard_error": 0.084, "cells": 124, "mean_from_the_stack_with_no_layer": 0.502}, "r2SCAN": {"vacuum_step_hafnia_less_silica_eV": -2.037, "slab_gap_eV": 3.196, "highest_filled_state_shares": {"O": 0.95, "Si": 0.04, "Hf": 0.0, "Ge": 0.0, "Al": 0.01}, "lowest_empty_state_shares": {"O": 0.56, "Si": 0.01, "Hf": 0.11, "Ge": 0.31, "Al": 0.02}, "threshold_shift_V": 0.393, "largest_force_left_eV_per_angstrom": 0.079, "dopants": {"Al": {"effective_coordination_number": 3.83, "oxygen_bond_angstrom": 1.749, "share_of_its_oxygens_on_Si": 0.5, "share_of_its_oxygens_on_Hf": 0.38}, "Ge": {"effective_coordination_number": 3.86, "oxygen_bond_angstrom": 1.758, "share_of_its_oxygens_on_Si": 0.07, "share_of_its_oxygens_on_Hf": 0.79}}, "Si_O_Si_bridges": 41, "oxygens_on_one_Si": 13, "O_O_bonds": 0}, "structure_from_the_learned_potentials": {"cell_angstrom": [10.5, 10.5, 29.0], "elements": "O Si Si O O Si Si O O Si O O Si O O O O O Si O O O O O O O O O Si O O Si O O O Si Si O O O Si O O O Si O O Si O O Si Si Si O Si O O O O Si O O Si Si Si O Si Si O O O O O O Hf O Hf Hf O O O O Hf Hf O Hf O O O O O O Hf Hf O O Hf Hf O O Hf O O Hf Hf O O O O Hf Hf O O Hf O O Hf O O O O O Hf O O Hf O Hf O Hf O O O O Hf O O O Hf O O O O Hf Ge O Ge O Al O O Al Ge Al O O Al Ge O O O O O O O O", "tags": "0111010000010110100011110101010100000000111101111010001110010101110110011122112221212211122212112211221222211112112111221212121112222212112211211111111111111111111111", "positions_angstrom": [[0.079, 10.281, 7.743], [9.382, 7.35, 12.358], [7.454, 5.914, 10.683], [1.073, 3.784, 9.922], [1.404, 2.57, 7.539], [6.118, 3.966, 8.947], [5.028, 10.358, 7.107], [2.867, 2.865, 5.429], [10.083, 4.404, 7.763], [9.795, 4.608, 6.151], [2.537, 8.238, 8.511], [6.564, 5.34, 11.883], [1.362, 2.436, 5.918], [9.104, 8.897, 11.54], [4.516, 0.859, 11.046], [9.0, 10.304, 5.584], [7.033, 7.457, 10.352], [5.268, 10.115, 8.686], [1.043, 3.939, 8.339], [8.203, 4.44, 5.8], [8.648, 9.096, 9.05], [5.517, 7.889, 13.322], [3.112, 3.081, 11.437], [0.763, 9.123, 10.12], [4.459, 1.349, 6.804], [0.71, 0.105, 12.362], [0.972, 0.906, 5.527], [4.554, 8.842, 11.005], [0.024, 10.211, 6.106], [1.859, 5.164, 12.219], [4.045, 9.175, 6.574], [6.714, 4.216, 13.047], [6.815, 3.069, 7.583], [0.403, 8.743, 5.584], [2.076, 5.134, 7.944], [9.358, 0.05, 8.795], [3.682, 5.298, 8.166], [0.218, 3.483, 5.391], [10.279, 6.094, 5.701], [7.656, 1.917, 5.464], [4.227, 8.578, 12.582], [0.447, 7.38, 12.627], [8.975, 6.203, 11.298], [5.711, 2.98, 12.789], [0.621, 7.326, 6.324], [4.817, 5.114, 9.359], [0.402, 3.986, 15.082], [5.217, 10.166, 10.328], [6.828, 10.071, 10.753], [2.228, 7.192, 6.114], [0.653, 0.681, 13.897], [4.264, 2.882, 6.275], [7.805, 0.562, 6.329], [8.265, 0.832, 7.874], [10.424, 9.996, 11.151], [5.843, 2.836, 10.003], [7.384, 4.971, 9.382], [6.435, 10.212, 6.325], [4.238, 3.925, 7.532], [1.756, 6.711, 11.892], [4.31, 6.599, 7.412], [1.444, 6.723, 10.286], [3.308, 7.849, 7.123], [1.669, 3.718, 11.454], [1.15, 7.854, 9.175], [9.722, 0.654, 10.246], [7.058, 3.302, 6.012], [7.77, 8.861, 10.364], [3.838, 9.862, 13.487], [5.545, 3.432, 5.396], [0.199, 7.421, 7.909], [0.481, 3.063, 12.311], [3.842, 8.723, 18.197], [6.186, 4.85, 14.468], [4.162, 3.7, 22.083], [0.28, 3.703, 23.558], [5.61, 5.36, 19.375], [6.893, 8.161, 14.675], [5.577, 5.455, 21.601], [3.048, 5.45, 21.795], [2.722, 0.199, 23.606], [1.522, 7.165, 19.33], [6.825, 1.949, 23.184], [0.219, 5.396, 19.44], [8.299, 5.45, 21.796], [6.826, 8.948, 23.184], [8.329, 9.659, 15.665], [9.294, 5.009, 17.563], [6.86, 1.502, 18.27], [7.971, 7.198, 23.608], [5.531, 3.703, 23.556], [5.575, 1.953, 21.598], [2.955, 3.908, 18.124], [1.577, 8.947, 23.185], [6.711, 9.477, 18.004], [1.56, 3.695, 19.513], [1.576, 5.449, 23.186], [4.163, 7.2, 22.085], [1.345, 5.189, 17.487], [7.479, 2.641, 16.116], [1.576, 1.949, 23.184], [0.28, 0.203, 23.557], [5.946, 4.307, 17.521], [9.414, 3.7, 22.084], [9.412, 7.201, 22.084], [0.28, 7.204, 23.56], [0.326, 1.954, 21.6], [8.283, 3.872, 13.245], [9.804, 0.121, 19.964], [10.208, 8.786, 16.06], [8.066, 3.314, 18.041], [3.049, 8.949, 21.796], [3.103, 0.007, 16.226], [5.592, 3.51, 15.73], [7.972, 0.198, 23.606], [4.264, 3.797, 19.883], [5.325, 8.941, 19.431], [5.321, 1.499, 15.461], [2.721, 7.197, 23.608], [3.048, 1.952, 21.795], [6.871, 3.734, 19.712], [8.298, 8.95, 21.796], [0.257, 1.913, 19.45], [2.722, 3.699, 23.609], [0.849, 9.279, 17.568], [9.412, 0.201, 22.083], [3.997, 2.052, 18.044], [5.469, 2.104, 19.518], [9.175, 8.27, 17.871], [4.161, 0.2, 22.083], [5.53, 0.204, 23.556], [0.327, 5.454, 21.601], [8.298, 1.951, 21.794], [5.53, 7.203, 23.559], [0.102, 8.795, 19.365], [0.327, 8.953, 21.6], [5.799, 9.652, 15.469], [3.862, 5.709, 18.138], [6.827, 5.449, 23.185], [5.577, 8.953, 21.601], [4.707, 0.259, 19.968], [9.55, 3.737, 19.915], [7.972, 3.699, 23.608], [6.999, 0.58, 16.418], [2.7, 0.816, 17.641], [9.519, 2.01, 17.942], [7.501, 7.892, 17.751], [10.455, 6.846, 15.61], [3.143, 7.224, 18.719], [6.707, 7.111, 19.103], [7.034, 7.069, 16.309], [4.759, 2.534, 11.341], [0.041, 5.3, 16.322], [9.785, 3.145, 13.523], [1.968, 1.668, 14.241], [3.384, 3.782, 15.838], [4.33, 0.048, 14.993], [1.892, 2.933, 15.418], [2.988, 7.526, 12.483], [0.692, 9.862, 14.784], [1.858, 0.646, 19.135], [1.652, 2.303, 17.077], [9.619, 7.066, 19.999], [8.489, 7.541, 13.644], [4.373, 7.138, 20.054], [9.83, 1.543, 14.19]]}, "structure_after_r2SCAN": {"cell_angstrom": [10.5, 10.5, 29.0], "elements": "O Si Si O O Si Si O O Si O O Si O O O O O Si O O O O O O O O O Si O O Si O O O Si Si O O O Si O O O Si O O Si O O Si Si Si O Si O O O O Si O O Si Si Si O Si Si O O O O O O Hf O Hf Hf O O O O Hf Hf O Hf O O O O O O Hf Hf O O Hf Hf O O Hf O O Hf Hf O O O O Hf Hf O O Hf O O Hf O O O O O Hf O O Hf O Hf O Hf O O O O Hf O O O Hf O O O O Hf Ge O Ge O Al O O Al Ge Al O O Al Ge O O O O O O O O", "tags": "0111010000010110100011110101010100000000111101111010001110010101110110011122112221212211122212112211221222211112112111221212121112222212112211211111111111111111111111", "positions_angstrom": [[0.079, 10.281, 7.743], [9.325, 7.202, 12.404], [7.395, 5.72, 10.787], [1.011, 3.663, 9.904], [1.404, 2.57, 7.539], [6.035, 3.874, 8.947], [5.028, 10.358, 7.107], [2.867, 2.865, 5.429], [10.083, 4.404, 7.763], [9.795, 4.608, 6.151], [2.537, 8.238, 8.511], [6.53, 5.138, 12.017], [1.362, 2.436, 5.918], [9.012, 8.701, 11.514], [4.395, 0.654, 11.063], [9.0, 10.304, 5.584], [7.039, 7.258, 10.333], [5.268, 10.115, 8.686], [1.043, 3.939, 8.339], [8.203, 4.44, 5.8], [8.582, 9.098, 9.046], [5.471, 7.611, 13.081], [2.994, 2.936, 11.484], [0.705, 8.98, 10.096], [4.459, 1.349, 6.804], [0.626, -0.344, 12.423], [0.972, 0.906, 5.527], [4.407, 8.633, 10.858], [0.024, 10.211, 6.106], [1.508, 4.924, 12.226], [4.045, 9.175, 6.574], [6.609, 3.891, 13.079], [6.815, 3.069, 7.583], [0.403, 8.743, 5.584], [2.076, 5.134, 7.944], [9.358, 0.05, 8.795], [3.682, 5.298, 8.166], [0.218, 3.483, 5.391], [10.279, 6.094, 5.701], [7.656, 1.917, 5.464], [4.117, 8.243, 12.415], [0.404, 7.253, 12.588], [8.906, 6.006, 11.416], [5.619, 2.686, 12.695], [0.621, 7.326, 6.324], [4.799, 5.101, 9.37], [0.118, 3.393, 15.062], [5.119, 9.997, 10.311], [6.706, 9.842, 10.802], [2.228, 7.192, 6.114], [0.372, 0.137, 13.948], [4.264, 2.882, 6.275], [7.805, 0.562, 6.329], [8.265, 0.832, 7.874], [10.338, 9.788, 11.132], [5.6, 2.692, 9.89], [7.338, 4.747, 9.517], [6.435, 10.212, 6.325], [4.238, 3.925, 7.532], [1.629, 6.454, 11.834], [4.31, 6.599, 7.412], [1.401, 6.563, 10.222], [3.308, 7.849, 7.123], [1.509, 3.477, 11.457], [1.169, 7.756, 9.163], [9.718, 0.541, 10.296], [7.058, 3.302, 6.012], [7.703, 8.705, 10.326], [3.6, 9.426, 13.379], [5.545, 3.432, 5.396], [0.199, 7.421, 7.909], [0.366, 2.682, 12.262], [3.315, 7.876, 18.206], [6.015, 4.358, 14.538], [3.621, 2.847, 22.098], [-0.261, 2.85, 23.572], [5.111, 4.565, 19.394], [6.657, 7.722, 14.609], [5.036, 4.602, 21.615], [2.506, 4.597, 21.81], [2.18, -0.654, 23.62], [1.01, 6.335, 19.375], [6.284, 1.096, 23.198], [-0.294, 4.58, 19.444], [7.758, 4.597, 21.81], [6.285, 8.096, 23.198], [7.946, 9.126, 15.731], [8.863, 4.248, 17.565], [6.373, 0.786, 18.285], [7.43, 6.346, 23.622], [4.99, 2.85, 23.57], [5.033, 1.1, 21.612], [2.456, 3.09, 18.185], [1.036, 8.095, 23.2], [6.193, 8.726, 18.026], [1.011, 2.866, 19.528], [1.035, 4.596, 23.2], [3.622, 6.347, 22.099], [0.893, 4.429, 17.536], [7.089, 1.999, 16.134], [1.035, 1.096, 23.198], [-0.261, -0.65, 23.571], [5.603, 3.65, 17.533], [8.872, 2.847, 22.098], [8.871, 6.349, 22.098], [-0.262, 6.352, 23.574], [-0.216, 1.101, 21.614], [8.169, 3.518, 13.284], [9.287, -0.725, 19.972], [9.775, 8.119, 16.029], [7.595, 2.589, 18.127], [2.508, 8.096, 21.81], [2.754, -0.757, 16.204], [5.292, 2.958, 15.688], [7.43, -0.654, 23.621], [3.752, 2.964, 19.903], [4.796, 8.119, 19.411], [4.902, 0.949, 15.447], [2.18, 6.344, 23.622], [2.507, 1.099, 21.809], [6.332, 2.924, 19.77], [7.757, 8.098, 21.81], [-0.282, 1.072, 19.458], [2.181, 2.846, 23.624], [0.398, 8.462, 17.582], [8.871, -0.652, 22.097], [3.509, 1.253, 18.064], [4.951, 1.273, 19.54], [8.683, 7.517, 17.836], [3.62, -0.652, 22.097], [4.988, -0.649, 23.571], [-0.214, 4.602, 21.616], [7.757, 1.098, 21.808], [4.988, 6.35, 23.573], [-0.424, 7.954, 19.346], [-0.215, 8.1, 21.614], [5.429, 9.079, 15.426], [3.377, 4.876, 18.186], [6.286, 4.596, 23.2], [5.036, 8.1, 21.615], [4.182, -0.576, 19.979], [8.995, 2.914, 19.912], [7.431, 2.846, 23.622], [6.581, -0.017, 16.426], [2.21, 0.063, 17.566], [9.0, 1.2, 17.943], [6.997, 7.169, 17.703], [10.063, 6.156, 15.64], [2.624, 6.382, 18.735], [6.181, 6.305, 19.002], [6.67, 6.495, 16.153], [4.61, 2.339, 11.282], [-0.377, 4.611, 16.346], [9.64, 2.698, 13.452], [1.726, 1.055, 14.294], [3.055, 3.166, 15.905], [3.96, -0.505, 14.956], [1.591, 2.346, 15.42], [2.995, 7.075, 12.347], [0.25, 9.334, 14.854], [1.333, -0.094, 19.044], [1.23, 1.596, 17.005], [9.077, 6.227, 19.992], [8.483, 7.405, 13.736], [3.863, 6.309, 20.072], [9.579, 1.071, 14.06]]}, "run_times": ["melt and quench of 2 cells with the learned potential PET-MAD, 64 runs (166 atoms): 2,075 to 5,449 s each on 4 vCPUs (AMD EPYC, Intel Xeon).", "r²SCAN relaxation, 128 runs (166 atoms): 101 to 726 s each on 16 vCPUs (AMD EPYC, Intel Xeon).", "HSE06 single point, 4 runs (166 atoms): 355 to 490 s each on 16 vCPUs (AMD EPYC)."]}